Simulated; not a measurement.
{"step": "TiF4* + H* → TiF3* + HF*", "face": "C54-TiSi₂(131)", "about": "Part of a network of reactions for the thermal atomic layer deposition of TiSi2 on itself. The slab was cut from the crystal at rev-vdW-DF2's lattice (a = 4.805, b = 8.267, c = 8.541 Å), and is 7.5 Å thick, with its lowest 50% of atoms held and Si and Ti outermost. In rev-vdW-DF2 its surface energy is 10% above that of the lowest face that was tried, (111), at chemical potentials midway between those of the film's equilibria with its two neighbouring solids. In rev-vdW-DF2's tests of this slab with Cl, CO and an adatom, a finer k-mesh than the energies' moved an energy of adsorption by up to 0.01 eV (0.8%), a wider cell (where the site was the same) by 0.008 eV (0.5%), and more held layers by 0.01 eV (0.7%), where the percentages are of those energies' mean size. By rev-vdW-DF2's static energies this ending would take up more Si even at the film's Si-poor limit, so a lone fragment here binds to a face that would probably be partly covered. The film is taken to be this form of the crystal, though it may grow in another, or be amorphous.", "method": "Plane-wave PAW DFT in our DFT code. rev-vdW-DF2 made the structures and vibrations, from starts that learned potentials proposed, and r²SCAN+rVV10, optB88-vdW and RPBE are single points on those structures. optB88-vdW is close kin to rev-vdW-DF2, so their agreement shows little, and RPBE has no dispersion, so it binds large fragments too weakly. A star marks what is adsorbed. Each fragment is alone in its cell on a clean face, where a film that grows is crowded and rough. Energies are electronic, with no zero-point energy unless they say so. The slab is Ti24Si48, with its lowest 36 atoms held, in a cell of 1.11 nm² by 25 Å, with a dipole correction. Its k-mesh is 2×2 shifted for structures and 3×3 shifted for energies, which are extrapolated from a Gaussian smearing of 0.2 eV. Each energy had a search for lower electronic states. rev-vdW-DF2's also tested for a magnet, and the other methods have spin only where it found one. Wavenumbers are with the slab held still, so by the reduced mass the stretch of a bond to one of its atoms is too low, by up to about half where that atom is much the lighter. Reactants and products are each at their lowest found, and apart, from runs that aren't among those timed here. For a metal complex that any cycle doses, a whole silane, H2, O2, O3 and N2O, that is only among the forms in which it lands from the gas. Atoms count as bonded within 1.22 times the sum of their covalent radii plus 0.1 Å, and hollows of different stacking aren't told apart.", "search": "The learned potential PET-MAD began 18 scans and 40 guesses with the bonds half made, and refined the lowest, which it also tried at 24 other places. Another learned potential climbed from 32 copies of the lowest tops. DFT tried 2 of the lowest paths, and a lower one may exist. Moves between sites and conformers are taken to be faster than the step. One calculator jumped between all these structures, which is the likely cause of any warning on its trajectory's energy.", "known_errors": ["Against 15 barriers of small molecules on Ru, Rh, Ir and NiAl, derived from measurements (three are those of functionals that match molecular beams, one of them RPBE), the mean absolute error was 0.41 eV (46% of the mean size) in rev-vdW-DF2, 0.50 (55%) in r²SCAN+rVV10, 0.35 (39%) in optB88-vdW and 0.16 (18%) in RPBE. On average rev-vdW-DF2 put the 7 from the gas 0.56 eV (77%) too low, the 5 splittings on the surface 0.29 eV (31%) too low and the 3 recombinations 0.28 eV (22%) too high. In rev-vdW-DF2, 29 differences between them of over 0.2 eV (0.87 on average) were 58% off, and 86% had the right sign. So rev-vdW-DF2 missed our pass mark (0.2 eV and 25%, with differences under 50% off and 85% right in sign). RPBE met it. Trends between faces are barely tested. No measured case had a halogen, a precursor or a large ligand, or was on Mo or a silicide.", "In all 26 whole reactions that were checked against tabulated enthalpies (of metal halides, carbonyls and RuO₄), all four methods put the way from the gaseous precursor to the film too far uphill, by a mean 1.6 to 1.9 eV a molecule (47% to 57% of the mean size). Their spread doesn't show this error, and how it's shared among the steps is unknown.", "A random 162 steps were searched again on PET-MAD alone, about three times as hard and from another seed. In rev-vdW-DF2 its top was over 0.1 eV lower (about 14% of a typical barrier) in 24, and that much higher in 11. Only 10 of the lower ones were converged saddles that lead to the products, and those were at most 0.5 eV lower.", "As a test of the program alone, VASP made r²SCAN+rVV10 single points on the same structures for 1099 steps of smaller fragments without spin. Its barriers differed from our DFT code's by a mean 0.004 eV (0.6% of their mean size), and by at most 0.03."], "outcome": "The top is a saddle that was converged on DFT's forces, with a negative curvature along its mode. DFT relaxations from its two sides gave the structures before and after it. Those could stop at 0.05 eV/Å, so either may be a shelf and no true minimum. It's the highest point of a path of several stages, not all of which DFT followed.", "top_above_the_reactants_eV": {"rev-vdW-DF2": 1.2, "r²SCAN+rVV10": 1.24, "optB88-vdW": 1.25, "RPBE": 0.98, "range": "0.27 eV, 23% of their mean size (0.05 eV without RPBE)"}, "reaction_energy_eV": {"rev-vdW-DF2": 0.57, "r²SCAN+rVV10": 0.56, "optB88-vdW": 0.64, "RPBE": 0.45, "range": "0.19 eV, 34% of their mean size (0.08 eV without RPBE)", "signs": "agree"}, "rates": {"about": "By transition-state theory, at kT/h over the highest in free energy of the top and the two sides, with no tunnelling, diffusion or count of equivalent paths. Where two fragments meet, a constant is per site, and is to be multiplied by both coverages. The adsorbate's atoms vibrate harmonically on a rigid slab, with imaginary modes and those under 50 cm⁻¹ raised to that, which understates the entropy of what is loosely bound.", "°C": [200, 300, 400], "forward": {"rev-vdW-DF2_zero_point_change_to_the_top_eV": 0.05, "rev-vdW-DF2_prefactor_over_the_top_at_300_°C_per_s": "6.8e+13", "log10_rate_constant_per_s": {"rev-vdW-DF2": [0.5, 2.9, 4.6], "r²SCAN+rVV10": [0.0, 2.5, 4.3], "optB88-vdW": [-0.1, 2.4, 4.2], "RPBE": [2.8, 4.8, 6.2], "range": [2.9, 2.4, 2.0], "range_without_RPBE": [0.6, 0.5, 0.4]}}, "backward": {"rev-vdW-DF2_zero_point_change_to_the_top_eV": 0.03, "rev-vdW-DF2_prefactor_over_the_top_at_300_°C_per_s": "3.3e+13", "log10_rate_constant_per_s": {"rev-vdW-DF2": [6.4, 7.7, 8.6], "r²SCAN+rVV10": [5.9, 7.3, 8.3], "optB88-vdW": [6.6, 7.9, 8.8], "RPBE": [7.5, 8.6, 9.4], "range": [1.6, 1.3, 1.1], "range_without_RPBE": [0.7, 0.6, 0.5]}}}, "in_rev-vdW-DF2": {"apart": {"TiF4*": "Ti to 2 Si and 2 Ti; F to 1 Ti (×2)", "H*": "H to 2 Ti", "TiF3*": "Ti to 3 Si and 2 Ti; F to 1 Ti (×2)", "HF*": "F to 1 Ti"}, "along_the_path": {"before": {"eV_against_the_top_on_the_structures_mesh": -0.09, "parting_Ti1–F2_Å": 2.4, "forming_F2–H6_Å": 0.94, "bonded": "Ti to 3 Si and 2 Ti; F to 1 Ti (×2)"}, "top": {"eV_against_the_top_on_the_structures_mesh": 0.0, "parting_Ti1–F2_Å": 3.39, "forming_F2–H6_Å": 0.94, "bonded": "Ti to 3 Si and 2 Ti; F to 1 Ti (×2)"}, "after": {"eV_against_the_top_on_the_structures_mesh": -0.1, "parting_Ti1–F2_Å": 4.0, "forming_F2–H6_Å": 0.98, "bonded": "Ti to 3 Si and 2 Ti; F to 1 Ti (×3)"}}, "at_the_top": {"bonds_to_the_slab_Å": {"Ti1–Si(s)": [2.62, 2.77, 2.82], "Ti1–Ti(s)": [3.01, 3.03], "F3–Ti(s)": [2.0], "F5–Ti(s)": [2.0]}, "own_bonds_Å": {"Ti1–F3": 1.96, "Ti1–F4": 1.79, "Ti1–F5": 1.96, "F2–H6": 0.94}, "bader_charge_e": -0.31, "bader_charges_e": {"Ti1": 1.79, "F2": -0.72, "F3": -0.72, "F4": -0.62, "F5": -0.71, "H6": 0.68}, "work_function_eV": {"clean": 4.38, "with_it": 5.01}, "d_band_centre_of_the_bonded_atoms_when_clean_eV": 0.95, "largest_move_of_a_slab_atom_Å": 0.16, "wavenumbers_cm-1": "47i 56 71 76 97 115 139 163 185 204 216 310 343 355 442 474 675 3749", "structure_Å": "Ti1 0.00 0.00 1.66; F2 2.44 -2.01 2.88; F3 1.86 0.54 1.96; F4 -0.97 0.91 2.85; F5 -0.73 -1.80 1.94; H6 3.17 -1.56 2.50; Si(s) 0.94 -1.10 -0.70; Si(s) -1.79 0.11 -0.51; Si(s) -0.17 1.97 -0.06; Ti(s) -1.17 -2.29 0.06; Ti(s) 2.40 0.86 0.06"}}, "run_times": ["a search for a fragment's poses with the learned potential PET-MAD (77 atoms): 715 s on 16 vCPUs (AMD EPYC).", "a search for a step's saddles with the learned potential PET-MAD (78 atoms): 2,483 s on 16 vCPUs (Intel Xeon).", "rev-vdW-DF2 search for a saddle and its ends in our DFT code, with the learned potential PET-MAD choosing the steps (78 atoms): 873 s on 16 vCPUs (AMD EPYC).", "rev-vdW-DF2 relaxation of a slab in our DFT code (72 atoms): 31 s on 16 vCPUs (AMD EPYC).", "rev-vdW-DF2 single point on a slab in our DFT code, with a search for lower electronic states, 3 runs (72 to 78 atoms): 14 to 344 s each on 16 vCPUs (AMD EPYC, Intel Xeon).", "r²SCAN+rVV10 single point on a slab in our DFT code, with a search for lower electronic states, 2 runs (72 to 78 atoms): 104 to 215 s each on 16 vCPUs (AMD EPYC, Intel Xeon).", "optB88-vdW single point on a slab in our DFT code, with a search for lower electronic states, 2 runs (72 to 78 atoms): 31 to 38 s each on 16 vCPUs (AMD EPYC, Intel Xeon).", "RPBE single point on a slab in our DFT code, with a search for lower electronic states, 2 runs (72 to 78 atoms): 34 to 40 s each on 16 vCPUs (AMD EPYC, Intel Xeon).", "searches for saddles and their ends with a learned potential, and not DFT (78 atoms): 11 s on one shared H100.", "rev-vdW-DF2 force constants of an adsorbate by finite differences in our DFT code (78 atoms): 693 s on 16 vCPUs (Intel Xeon)."]}